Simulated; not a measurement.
{"formula": "La2ZrN2S2", "space_group": "I4/mmm", "property": "orbital make-up of the electronic states", "method": {"name": "r²SCAN, with Löwdin's projections of the states", "program": "our DFT code", "known_error": "In our tests on 61 crystals, our DFT code and VASP agreed within 0.05 eV on a centre and 1 point on a share nine times in ten, but another choice of orbitals often changes a share by 10 to 60% of itself, and typically moves a centre by 0.1 eV, or by 0.3 for an early metal's d and 0.7 for a metal's p."}, "notes": ["Our DFT code projects the states on free atoms' orbitals, made orthogonal by Löwdin's method, and our own script averages over energy, so counts and shares are approximate.", "A shell's centre is the mean energy of the middle 80% of its filled states, over all its element's atoms, and its marks are the means around their 10% and 90% points. Its count includes its share of the bonds, so a formally empty shell has one too.", "What a shell has below the lowest energy that is counted, as in the 2s bands of N, O and F, is left out, so its count can be short.", "Energies are from the valence-band top, and states are counted down to −12 eV. A shell may have gaps between its marks, so its centre is a mean and needn't be a level. Weight in a distant band can pull a mark far out, and the centre too.", "The shares of the highest filled and the lowest empty state are means over any states that are degenerate with them. Those within 0.3 eV can differ, since a flatter band nearby can outweigh that state.", "The rest of the states lies in shells that aren't named, such as most elements' outer s, or in no orbital, as between the atoms. Most metals' empty p shells aren't projected on, so their neighbours' counts and shares take in part of that weight.", "The d shell of La is wide enough to take in part of the neighbours' states, so its weight in the filled states can be too high.", "The f shell of La is empty in the free atom, so its count is mixed in from other states, and its weight in the filled states depends much on the projection.", "r²SCAN puts the empty f levels of La too low, so their share of the lowest empty states can be too high."], "structure": {"cell": {"a": 4.272, "c": 14.745}, "sites": [["La", "4e", 0, 0, 0.3808], ["Zr", "2a", 0, 0, 0], ["N", "4c", 0, 0.5, 0], ["S", "4e", 0, 0, 0.1778]], "relaxed_in": "r²SCAN", "starting_structure": "a calculated one from the Alexandria database"}, "values": {"filled_shells": {"La 5d": {"electrons_per_atom": 1.3, "centre_eV": -3.01, "lower_mark_eV": -4.2, "upper_mark_eV": -1.6}, "La 4f": {"electrons_per_atom": 0.2, "centre_eV": -2.02, "lower_mark_eV": -3.5, "upper_mark_eV": -0.9}, "Zr 4d": {"electrons_per_atom": 2.0, "centre_eV": -3.31, "lower_mark_eV": -4.2, "upper_mark_eV": -1.8}, "N 2p": {"electrons_per_atom": 4.1, "centre_eV": -2.33, "lower_mark_eV": -3.9, "upper_mark_eV": -0.8}, "S 3p": {"electrons_per_atom": 4.7, "centre_eV": -2.94, "lower_mark_eV": -4.2, "upper_mark_eV": -1.5}}, "shares_within_0.3_eV_of_the_valence_band_top_percent": {"N 2p": 82, "S 3p": 8, "Zr 4d": 3, "La 4f": 2, "La 5d": 1, "the rest": 4}, "shares_within_0.3_eV_of_the_conduction_band_bottom_percent": {"Zr 4d": 48, "La 5d": 34, "La 4f": 11, "N 2p": 3, "S 3p": 1, "the rest": 3}, "shares_of_the_highest_filled_state_percent": {"N 2p": 86, "S 3p": 9, "La 4f": 1, "the rest": 4}, "shares_of_the_lowest_empty_state_percent": {"Zr 4d": 60, "La 5d": 32, "La 4f": 8, "the rest": 1}}, "ground_state": {"method": "r²SCAN", "program": "our DFT code", "energy_above_hull_meV_per_atom": 29, "magnetic_order": "none"}, "notes_on_the_results": {"notes": ["The remaining notes are on the crystal's structure and ground state.", "At its size, the gap in r²SCAN is typically 20 to 40% too narrow, by our tests, and can be under half the real one."]}, "run_times": {"this_property": ["Our DFT code, r²SCAN single point with density of states (7 atoms, 6×6×6 k-mesh, 14×14×14 k-mesh for the density of states): 12 s on 16 vCPUs (AMD EPYC)."]}}